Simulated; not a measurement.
{"formula": "BiFeO3", "space_group": "R3c", "property": "relaxed structure and ground state", "method": {"name": "PBE0", "program": "dft", "in_general": "The crystal is relaxed with density functional theory in a plane-wave PAW code, using PBE0, a hybrid functional with a quarter of exact exchange, with spin. DFT starts from a learned potential's guess (PET-MAD or PET-OMat) where that lies near the starting structure, and from the starting structure too where the guess goes far. A few collinear magnetic orders are tried wherever a moment survives, and the relaxation keeps the starting symmetry unless such an order lowers it. All this is at 0 K, for perfectly ordered crystals, without zero-point energy, spin–orbit coupling, a Hubbard U or long-range dispersion forces. Here r²SCAN relaxes each crystal first and searches its magnetic orders. PBE0 then relaxes it again on a coarser k-mesh, and its energy is corrected to the usual mesh by the change that r²SCAN shows between the two. In HSE06, where we tested it, that leaves an error of about 2 meV per atom in an insulator, and up to 20 in a metal. Where both functionals give a crystal no moments and a gap of over 0.15 eV, and r²SCAN shows that the coarser mesh displaces its structure, that is corrected in the same way.", "caveats": ["Spin–orbit coupling, which is left out, may narrow this gap. In our tests on 266 insulators with bismuth, pooled over methods from PBE and r²SCAN to hybrids and G₀W₀, it took 0.45 eV off the gap in the median, and up to 1.7."]}, "structure": {"cell": {"a": 5.578, "c": 13.974}, "sites": [["Bi", "6a", 0, 0, 0], ["Fe", "6a", 0, 0, 0.2182], ["O", "18b", 0.1145, 0.3517, 0.281]], "relaxed_in": "PBE0", "starting_structure": "a measured one from the Crystallography Open Database", "before_relaxation": {"space_group": "R3c", "cell": {"a": 5.579, "c": 13.869}, "sites": [["Bi", "6a", 0, 0, 0], ["Fe", "6a", 0, 0, 0.2202], ["O", "18b", 0.1136, 0.3514, 0.2852]]}}, "values": {"volume_Å3_per_atom": 12.55, "density_g_per_cm3": 8.28, "formation_energy_eV_per_atom": -1.431, "band_gap_eV": 4.3, "least_direct_gap_eV": 4.32, "magnetic_order": "antiferromagnetic", "net_spin_moment_μB_per_formula_unit": 0.0, "largest_atomic_spin_moment_μB": 3.93}, "measured": ["Measured at 298 K: a = 5.579 Å and c = 13.869 Å (Palewicz et al., Acta Crystallographica B, 2007; COD 2102909). The relaxed volume is 0.7% larger. In the measured cell, the relaxed fractional coordinates put every atom within 0.04 Å of its measured place."], "notes_on_the_results": {"notes": ["Relaxed BiFeO₃: space group R3c, 10 atoms in the primitive cell, 12.55 Å³ per atom, 8.28 g/cm³", "Neighbours: Bi has 6 O (3 at 2.23 and 3 at 2.56 Å). Fe has 6 O (3 at 1.94 and 3 at 2.13 Å) [FeO₆ octahedron, angles 79 to 101°]. O has 2 Fe at 1.94 and 2.13 Å and 2 Bi at 2.23 and 2.56 Å. The shortest Bi–Fe distance is 3.05 Å, Bi–Bi 3.97 Å and Fe–Fe 3.97 Å.", "Formation energy: −1.431 eV per atom, from rhombohedral Bi (space group R-3m), ferromagnetic bcc Fe (space group Im-3m) and O₂ molecules.", "Magnetism: antiferromagnetic, with no net moment. Spins are opposed in all of the Fe–Fe pairs at 3.97 Å and in none at 5.58 Å. The spins form alternating (001) layers, 2.3 Å apart. The pairs that O bridges at over 140° are Fe–O–Fe at 3.97 Å (155°), all opposed. The moments within atomic spheres, whose radii are about 0.4 of each atom's shortest bond and so grow with it, are Fe ±3.93, O ±0.06 μB. r²SCAN searched the magnetic orders from seven collinear starts, and its best with opposed spins was then relaxed in PBE0, as were parallel spins. In PBE0 it lies 187 meV per Fe below them. In r²SCAN itself, the best order with opposed spins lies 280 meV per Fe below parallel spins.", "r²SCAN had relaxed the crystal to 12.45 Å³ per atom.", "Band gap (PBE0): 4.30 eV, indirect, from a point near k = (0.25, 0, 1) to the zone-boundary point k = (0, 0, 1.5). The least direct gap is 4.32 eV, at the zone-boundary point k = (0, 0, 1.5). Spin–orbit coupling, which is left out, may narrow this gap. In our tests on 266 insulators with bismuth, pooled over methods from PBE and r²SCAN to hybrids and G₀W₀, it took 0.45 eV off the gap in the median, and up to 1.7. On this structure r²SCAN's gap is 1.94 eV, and direct. Here k is in the reciprocal axes of the conventional cell."]}, "run_times": {"this_calculation": ["r²SCAN single point, 11 runs: from 5 s (10 atoms, 98 k-points, light settings) to 26 s (10 atoms, 400 k-points, spin-polarised) on 4 vCPUs (Intel Xeon), summing to 2.5 min.", "r²SCAN single point, 5 runs (spin-polarised): from 6 s to 32 s (both of those: 20 atoms, 64 k-points, light settings) on 16 vCPUs, summing to 82 s.", "r²SCAN relaxation (10 atoms, 196 k-points, spin-polarised, 8 steps): 12 s on 16 vCPUs (Intel Xeon).", "r²SCAN relaxation (10 atoms, 4×4×4 k-mesh, spin-polarised, 7 steps): 19 s on 4 vCPUs (Intel Xeon).", "PBE0 single point, 2 runs (10 atoms, 50 k-points, spin-polarised): 22 to 44 s each on 16 vCPUs (Intel Xeon).", "PBEsol+U single point, 2 runs (10 atoms, spin-polarised): 4 s (3×3×3 k-mesh) and 4 s (25 k-points) on 4 vCPUs (Intel Xeon).", "PBE0 single point, 2 runs (10 atoms, 50 k-points, spin-polarised): 38 to 47 s each on 16 vCPUs.", "PBE0 relaxation, 2 runs (10 atoms, 50 k-points, spin-polarised, 7 steps): 61 to 70 s each on 16 vCPUs (AMD EPYC).", "r²SCAN single point with band energies, 3 runs (10 atoms, 7×7×7 k-mesh, spin-polarised): from 8 s (bands at 31 k-points) to 15 s (bands at 19 k-points) on 16 vCPUs, summing to 37 s.", "PBE0 single point with band energies, 2 runs (10 atoms, 4×4×4 k-mesh, bands at 1 k-point, spin-polarised): 35 to 73 s each on 16 vCPUs.", "Together these used 2.5 vCPU-hours."]}}